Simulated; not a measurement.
{"formula": "Ba3Ru2O7", "space_group": "I4/mmm", "property": "band gap", "method": {"name": "HSE06, without phonons or spin–orbit coupling", "program": "dft", "known_error": "In our tests HSE06 left no gap in two magnets that are measured to have one of about 1 eV or more."}, "notes": ["The calculation keeps the crystal's symmetry, so it could miss a gap that needs orbitals or charges to order, or atoms to pair.", "Spin–orbit coupling, which is left out, can open a gap in a partly filled 4d or 5d shell.", "The remaining notes are on the crystal's structure and ground state.", "Without a U, r²SCAN can turn an insulating oxide or halide with moments into a metal.", "r²SCAN can give a metal moments that are too large, or that the real one lacks, and can choose the wrong order."], "caution": "The crystal's structure or ground state is in some doubt; see the notes after the results.", "structure": {"cell": {"a": 4.032, "c": 21.226}, "sites": [["Ba", "2a", 0, 0, 0], ["Ba", "4e", 0, 0, 0.1833], ["Ru", "4e", 0, 0, 0.4051], ["O", "2b", 0, 0, 0.5], ["O", "4e", 0, 0, 0.3112], ["O", "8g", 0, 0.5, 0.095]], "relaxed_in": "r²SCAN", "starting_structure": "a calculated one, made by putting other elements into a structure from the Materials Project or the Crystallography Open Database and relaxing it with the learned potential PET-OMat"}, "values": {"band_gap_eV": 0.0}, "ground_state": {"method": "r²SCAN", "program": "dft", "energy_above_hull_meV_per_atom": 10, "band_gap_eV": 0.0, "magnetic_order": "ferromagnetic", "kind_of_order_is_decided_in_this_method": false}, "notes_on_the_results": {"notes": ["It isn't counted as a half-metal in HSE06: the majority spin has a gap of 1.07 eV, but the Fermi level lies at or beyond its upper edge.", "The remaining notes are on the crystal's structure and ground state.", "The magnetic order is undecided, since the lowest states are too close to rank with confidence.", "The ground state leaves out spin–orbit coupling, which is strong on Ru, and can change or remove the moments, and with them the order and any gap."]}, "run_times": {"this_property": ["HSE06 single point with band energies, 3 runs (12 atoms, 147 k-points, spin-polarised): from 1.7 min (bands at 1 k-point) to 6.3 min (bands at 6 k-points) on 16 vCPUs (AMD EPYC), summing to 13 min.", "PBEsol+U single point, 4 runs (12 atoms, 25 k-points, spin-polarised): 4 to 11 s each on 4 vCPUs, summing to 31 s.", "PBEsol+U search for the lowest filling of the orbitals (12 atoms, 25 k-points, spin-polarised, light settings): 35 s on 4 vCPUs (AMD EPYC 9R05).", "Together these used 3.5 vCPU-hours."]}}